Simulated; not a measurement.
{"formula": "BiAlS3", "space_group": "P2_1/c", "property": "Seebeck coefficient against doping and temperature", "of": {"carriers": "electrons"}, "method": {"name": "Boltzmann equation at a constant relaxation time, on HSE06's bands with spin–orbit coupling, as our own script fitted them to its levels and r²SCAN's", "program": "The DFT code and BoltzTraP2 26.3.1", "known_error": "In our only tests with gaps over 1 eV in r²SCAN, on three oxides and TiCoSb, whose gaps reach 2.2 eV, it fell short of all 14 measured coefficients, typically by a third. Our checks add no k-points between the lines that a note describes, so a value can occasionally be off by several times what they show, above all where many bands cross near an edge, as in a supercell."}, "notes": ["Each mass is that of one parabolic band with as many electrons and the same conductivity or Seebeck coefficient.", "The values without an axis are for grains of all orientations side by side. In so low a symmetry the axes are the conductivity's principal ones, which are found anew at each doping and temperature.", "While one sign of carrier conducts, the coefficient depends on how the relaxation time changes with energy, and not on its length. The second set of values has scattering in proportion to the density of states, which in doped crystals missed measurements by more, nearly always falling short, and sometimes had the wrong sign.", "The highest power factor is sought among the dopings of 10¹⁷ to 10²¹ per cm³ that give the coefficient the carriers' own sign, and leave the Fermi level within 0.5 eV of the gap.", "Doping only moves the Fermi level in the static crystal's bands, which is crude at 10²¹ per cm³. Phonon drag and polarons are left out, and whether the crystal can be so doped or so heated isn't calculated.", "The remaining notes are on the crystal's structure and ground state.", "Without spin–orbit coupling, the gap in r²SCAN+rVV10 of a compound of Pb, Bi or Po can be far wider than the real one, as it is in PbTe and Bi₂Te₃.", "With spin–orbit coupling a gap in r²SCAN+rVV10 is usually too narrow, so it needn't be nearer the real one than the gap without."], "values": {"net_doping_per_cm3": [1e+18, 1e+19, 1e+20, 1e+21], "seebeck_coefficient_microvolt_per_K": {"300 K": [-652, -454, -258, -82], "600 K": [-717, -518, -320, -125], "900 K": [-747, -549, -350, -152]}, "seebeck_coefficient_with_scattering_by_density_of_states_microvolt_per_K": {"300 K": [-612, -414, -219, -56], "600 K": [-697, -499, -303, -126], "900 K": [-743, -544, -347, -157]}, "seebeck_coefficient_by_axis_microvolt_per_K": {"best conducting": {"300 K": [-649, -451, -255, -79], "600 K": [-712, -514, -316, -120], "900 K": [-741, -542, -344, -144]}, "second": {"300 K": [-645, -447, -252, -87], "600 K": [-722, -524, -327, -140], "900 K": [-760, -561, -363, -167]}, "third": {"300 K": [-669, -470, -273, -80], "600 K": [-716, -518, -318, -112], "900 K": [-740, -541, -342, -140]}}, "conductivity_over_relaxation_time_1e18_per_ohm_m_s": {"300 K": [0.013, 0.12, 1.2, 9.8], "600 K": [0.0095, 0.094, 0.93, 7.8], "900 K": [0.0076, 0.076, 0.75, 6.5]}, "conductivity_over_relaxation_time_by_axis_1e18_per_ohm_m_s": {"best conducting": {"300 K": [0.017, 0.17, 1.6, 13], "600 K": [0.012, 0.12, 1.2, 9.9], "900 K": [0.0096, 0.096, 0.95, 8.1]}, "second": {"300 K": [0.013, 0.13, 1.2, 9.4], "600 K": [0.0095, 0.095, 0.94, 8.1], "900 K": [0.008, 0.08, 0.79, 7.2]}, "third": {"300 K": [0.0081, 0.081, 0.81, 7.2], "600 K": [0.0065, 0.065, 0.64, 5.3], "900 K": [0.0051, 0.051, 0.5, 4.2]}}, "fermi_level_above_the_conduction_band_bottom_eV": {"300 K": [-0.14, -0.08, -0.02, 0.08], "600 K": [-0.33, -0.21, -0.09, 0.06], "900 K": [-0.54, -0.36, -0.18, 0.02]}, "conductivity_mass_in_electron_masses": {"300 K": [2.2, 2.3, 2.3, 2.9], "600 K": [3.0, 3.0, 3.0, 3.6], "900 K": [3.7, 3.7, 3.8, 4.3]}, "seebeck_mass_in_electron_masses": {"300 K": [3.4, 3.4, 3.4, 2.9], "600 K": [2.8, 2.8, 2.8, 2.4], "900 K": [2.4, 2.4, 2.3, 2.1]}, "highest_power_factor_over_relaxation_time_1e10_W_per_m_K2_s": {"300 K": 10, "600 K": 14, "900 K": 16}, "doping_at_that_power_factor_per_cm3": {"300 K": 3e+20, "600 K": 5e+20, "900 K": 6e+20}, "seebeck_coefficient_at_that_power_factor_microvolt_per_K": {"300 K": -168, "600 K": -186, "900 K": -191}, "gap_of_these_bands_eV": 2.33}, "structure": {"cell": {"a": 8.259, "b": 6.113, "c": 10.241, "beta": 113.94}, "sites": [["Bi", "4e", 0.2001, 0.2395, 0.2179], ["Al", "4e", 0.4157, 0.736, 0.9403], ["S", "4e", 0.1366, 0.6571, 0.7703], ["S", "4e", 0.3059, 0.0842, 0.9775], ["S", "4e", 0.4667, 0.5604, 0.1517]], "relaxed_in": "r²SCAN+rVV10", "starting_structure": "a calculated one from the Alexandria database"}, "ground_state": {"method": "r²SCAN+rVV10", "program": "dft", "energy_above_hull_meV_per_atom": 51, "magnetic_order": "none"}, "notes_on_the_results": {"notes": ["The bands are r²SCAN's, corrected by a fit to HSE06's own levels at 48 k-points. Near the edges the fit misses a point that is left out of it by about 7 meV, on average.", "The bands have a gap of 2.33 eV, against a gap of 1.91 eV in r²SCAN with spin–orbit coupling.", "Within 0.3 eV of their bottom, the conduction bands have minima at a point near k = (0.5, 0.43, 0) (one valley) and at Γ (one valley, 0.29 eV higher). Here k is in the reciprocal axes of the conventional cell. Valleys with a barrier of under 15 meV between them count as one. Where two bands cross, the interpolation can make the crossing look like a valley.", "The sums count the calculated bands' states within 1.2 eV of the band edges, with BoltzTraP2's limit on the Fermi function's argument (fd._FD_XMAX) set to 60. For the second set, our script finds the mean squared velocity at each energy in bins of 0.005 meV, on up to eight randomly shifted k-meshes.", "BoltzTraP2 interpolated the bands from 1,379 k-points that symmetry leaves distinct, and misses further points near the edges by about 1 meV. The crystal's lattice planes lie up to 9.4 Å apart, so each k-point near a band edge was put on a line of 16 across the zone, at right angles to those planes. As a check, the sums were repeated with lines of half as many, and with a Fourier series that is smoother from one line to the next, each time with other random shifts. That changes the given tables of Seebeck coefficients and conductivities by 1% or less, with a coefficient's size taken as at least 86 μV/K and at most 500."]}, "run_times": {"this_property": ["r²SCAN single point (20 atoms, 24 k-points): 15 s on 4 vCPUs (AMD EPYC).", "r²SCAN single point (20 atoms, 72 k-points): 9 s on 16 vCPUs (AMD EPYC).", "r²SCAN single point with band energies, 4 runs (20 atoms, 24 k-points): from 9 s (bands at 34 k-points) to 15 s (bands at 62 k-points) on 16 vCPUs (AMD EPYC), summing to 47 s.", "r²SCAN+SOC single point with band energies, 8 runs (20 atoms, 24 k-points): from 8 s (bands at 5 k-points) to 2.7 min (bands at 86 k-points) on 16 vCPUs, summing to 7.3 min.", "Gaussian-process model of a hybrid's correction to the bands, 4 runs: 2 to 4 s each on 4 vCPUs (AMD EPYC), summing to 11 s.", "HSE06+SOC single point with band energies, 4 runs (20 atoms, 12 k-points, light settings): from 1.7 min (bands at 9 k-points) to 3.3 min (bands at 12 k-points) on 32 vCPUs (Intel Xeon), summing to 11 min.", "r²SCAN+SOC single point with band energies, 12 runs (20 atoms, 24 k-points): from 66 s to 2.9 min (both of those: bands at 91 k-points) on 16 vCPUs (Intel Xeon), summing to 25 min.", "BoltzTraP2, band interpolation and Boltzmann transport, 3 runs (20 atoms, 16 bands): from 26 s (714 irreducible k-points) to 43 s (1,379 irreducible k-points) on 4 vCPUs (AMD EPYC), summing to 1.8 min.", "BoltzTraP2, band interpolation and search for valleys (20 atoms, 16 bands, 292 irreducible k-points): 6 s on 4 vCPUs (AMD EPYC).", "Together these used 15 vCPU-hours."]}}